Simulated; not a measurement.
{"formula": "Mg2RhCu2", "space_group": "R-3m", "property": "Bader charges", "method": {"name": "r²SCAN, with Bader's analysis of the density", "program": "our DFT code", "known_error": "In our tests on over 100 crystals, our DFT code's and VASP's mean charges of an element differed by 0.01 e in the median, and by about 0.3 e at most, in perchlorates, where our DFT code's match a calculation with all the electrons."}, "notes": ["A Bader charge is not an oxidation state: in a salt it's usually smaller, and in an alloy it also counts how the atoms share the space.", "Our own script averages the atoms' charges, and gives any maximum of the density on a bond between two like atoms of a non-metal or metalloid to those atoms.", "Electrons between the atoms, as in an electride, count as an atom's unless the density has a maximum there."], "structure": {"cell": {"a": 4.241, "c": 13.734}, "sites": [["Mg", "6c", 0, 0, 0.3969], ["Rh", "3a", 0, 0, 0], ["Cu", "6c", 0, 0, 0.1921]], "relaxed_in": "r²SCAN", "starting_structure": "a calculated one from the Alexandria database"}, "values": {"mean_charges_e": {"Mg": 1.56, "Rh": -1.81, "Cu": -0.66}, "mean_basin_volumes_Å3": {"Mg": 5.5, "Rh": 25.5, "Cu": 17.4}}, "ground_state": {"method": "r²SCAN", "program": "our DFT code", "energy_above_hull_meV_per_atom": 98, "magnetic_order": "none"}, "run_times": {"this_property": ["Our DFT code, r²SCAN single point with Bader charges (5 atoms, 1,600 k-points): 8 s on 4 vCPUs (AMD EPYC)."]}}